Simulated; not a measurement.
{"formula": "BaCaSiO4", "space_group": "P2_1/m", "property": "phonon spectrum", "method": {"name": "harmonic phonons by finite displacements in r²SCAN", "program": "Our DFT code for the forces and phonopy 4.13 for the interpolation, with our own scripts for the force constants and sums", "known_error": "In our tests of r²SCAN, 11 of 136 crystals with a measured structure had an imaginary mode, and in 7 crystals whose lowest mode was at 20i to 73i cm⁻¹, VASP's lay within 9 cm⁻¹ of it."}, "notes": ["The force constants are from frozen waves at 8 distinct wavevectors, on a superlattice that is at least 11 Å across.", "The LO–TO splitting is from Born charges and ε∞ found by perturbation theory in our DFT code with r²SCAN.", "The optical frequencies at Γ are without the shift of the longitudinal modes.", "The zone's boundary is listed only where a wave doubles the cell.", "The dispersion's lines are in the reciprocal axes of the conventional cell, and run from Γ up to the wave that doubles the primitive cell. A point with * is interpolated, which is least sure for the lowest branches, and can make a real mode imaginary. At ζ = 0 the longitudinal modes have their shift for that direction.", "A negative frequency is an imaginary one.", "Wavevectors q are in the reciprocal axes of the conventional cell.", "The remaining notes are on the crystal's structure and ground state.", "The gap in r²SCAN is typically 20 to 30% too narrow, by our tests."], "caution": "Some of these results are doubtful; see the notes after them.", "values": {"has_imaginary_modes": true, "most_imaginary_frequency_cm-1": -30, "most_imaginary_at": "Γ", "highest_frequency_cm-1": 1014, "optical_frequencies_at_gamma_cm-1": [-30, 85, 98, 100, 104, 105, 120, 162, 178, 180, 187, 196, 197, 215, 225, 254, 255, 268, 272, 277, 287, 345, 365, 395, 438, 452, 487, 506, 520, 538, 553, 820, 823, 862, 870, 898, 903, 932, 943], "highest_longitudinal_frequency_at_gamma_cm-1": 1014, "frequencies_at_zone_boundary_cm-1": {"q = (1/2, 0, 0)": [-19, 44, 81, 84, 85, 95, 100, 106, 135, 165, 166, 166, 174, 189, 196, 203, 225, 230, 243, 257, 258, 277, 295, 307, 347, 364, 414, 418, 455, 486, 501, 528, 545, 568, 818, 826, 862, 868, 907, 917, 961, 968], "q = (1/2, 0, 1/2)": [-16, 33, 49, 67, 81, 97, 117, 118, 135, 153, 162, 162, 172, 194, 196, 202, 229, 230, 251, 258, 258, 273, 294, 304, 354, 359, 397, 416, 454, 486, 524, 525, 543, 565, 818, 825, 864, 866, 902, 939, 944, 954], "q = (0, 0, 1/2)": [19, 60, 63, 63, 81, 97, 112, 114, 121, 141, 155, 174, 178, 186, 198, 200, 209, 243, 255, 257, 272, 274, 287, 322, 350, 360, 403, 435, 452, 487, 513, 525, 544, 555, 822, 824, 864, 868, 899, 911, 936, 1008], "q = (0, 1/2, 0)": [59, 59, 71, 71, 91, 91, 100, 100, 146, 146, 171, 171, 185, 185, 214, 214, 230, 230, 249, 249, 278, 278, 279, 279, 372, 372, 417, 417, 494, 494, 510, 510, 540, 540, 819, 819, 892, 892, 906, 906, 941, 941], "q = (1/2, 1/2, 1/2)": [64, 64, 89, 89, 115, 115, 130, 130, 155, 155, 162, 162, 172, 172, 213, 213, 223, 223, 239, 239, 272, 272, 293, 293, 377, 377, 398, 398, 483, 483, 518, 518, 546, 546, 820, 820, 892, 892, 916, 916, 935, 935], "q = (1/2, 1/2, 0)": [67, 67, 93, 93, 101, 101, 126, 126, 154, 154, 164, 164, 186, 186, 208, 208, 216, 216, 246, 246, 277, 277, 297, 297, 373, 373, 402, 402, 480, 480, 516, 516, 543, 543, 820, 820, 889, 889, 907, 907, 950, 950], "q = (0, 1/2, 1/2)": [74, 74, 85, 85, 89, 89, 127, 127, 148, 148, 164, 164, 177, 177, 210, 210, 243, 243, 247, 247, 270, 270, 279, 279, 379, 379, 426, 426, 480, 480, 510, 510, 534, 534, 819, 819, 885, 885, 901, 901, 961, 961]}, "dispersion_cm-1": {"(ζ, 0, 0)": {"ζ = 0": [-30, 0, 0, 0, 85, 101, 104, 105, 115, 120, 162, 178, 181, 187, 196, 197, 215, 225, 254, 255, 272, 273, 287, 345, 365, 368, 395, 439, 452, 487, 506, 520, 553, 565, 820, 823, 862, 870, 898, 914, 932, 998], "ζ = 1/4*": [-28, 27, 53, 63, 92, 93, 102, 104, 130, 137, 172, 174, 178, 188, 195, 201, 215, 227, 249, 256, 266, 274, 288, 336, 346, 364, 409, 428, 453, 487, 502, 534, 538, 570, 817, 826, 862, 869, 904, 915, 941, 989], "ζ = 1/2": [-19, 44, 81, 84, 85, 95, 100, 106, 135, 165, 166, 166, 174, 189, 196, 203, 225, 230, 243, 257, 258, 277, 295, 307, 347, 364, 414, 418, 455, 486, 501, 528, 545, 568, 818, 826, 862, 868, 907, 917, 961, 968]}, "(0, ζ, 0)": {"ζ = 0": [0, 0, 0, 50, 85, 98, 101, 105, 120, 157, 162, 178, 180, 187, 196, 197, 215, 225, 255, 268, 272, 277, 287, 314, 350, 365, 395, 438, 487, 487, 506, 520, 538, 553, 820, 823, 870, 898, 903, 929, 932, 943], "ζ = 1/4*": [23, 39, 56, 77, 90, 93, 99, 100, 145, 147, 163, 175, 183, 186, 202, 208, 217, 222, 249, 263, 272, 274, 284, 304, 361, 372, 401, 431, 491, 491, 505, 518, 538, 548, 819, 821, 880, 896, 902, 920, 937, 942], "ζ = 1/2": [59, 59, 71, 71, 91, 91, 100, 100, 146, 146, 171, 171, 185, 185, 214, 214, 230, 230, 249, 249, 278, 278, 279, 279, 372, 372, 417, 417, 494, 494, 510, 510, 540, 540, 819, 819, 892, 892, 906, 906, 941, 941]}, "(0, 0, ζ)": {"ζ = 0": [-30, 0, 0, 0, 85, 98, 101, 104, 105, 120, 162, 178, 187, 196, 197, 215, 225, 230, 254, 255, 272, 273, 287, 328, 345, 365, 395, 440, 452, 487, 516, 520, 553, 556, 822, 823, 862, 870, 898, 910, 932, 1009], "ζ = 1/4*": [-16, 31, 38, 74, 86, 92, 93, 110, 118, 122, 158, 178, 186, 196, 198, 206, 213, 238, 254, 256, 272, 273, 287, 325, 347, 363, 399, 438, 452, 487, 514, 523, 549, 556, 822, 823, 862, 869, 899, 910, 934, 1008], "ζ = 1/2": [19, 60, 63, 63, 81, 97, 112, 114, 121, 141, 155, 174, 178, 186, 198, 200, 209, 243, 255, 257, 272, 274, 287, 322, 350, 360, 403, 435, 452, 487, 513, 525, 544, 555, 822, 824, 864, 868, 899, 911, 936, 1008]}}, "density_of_states": {"bin_width_cm-1": 100, "percent_of_modes": [13, 21, 21, 7, 9, 10, 0, 0, 10, 9, 0], "percent_imaginary": 0.2}, "mean_frequency_cm-1": null, "zero_point_energy_meV_per_atom": null, "vibrational_entropy_J_per_K_mol_atoms": null, "isochoric_heat_capacity_J_per_K_mol_atoms": null}, "structure": {"cell": {"a": 5.509, "b": 5.715, "c": 7.1, "beta": 108.7}, "sites": [["Ba", "2e", 0.1985, 0.25, 0.4242], ["Ca", "2e", 0.2996, 0.25, 0.9666], ["Si", "2e", 0.7393, 0.25, 0.8214], ["O", "2e", 0.9181, 0.25, 0.0525], ["O", "2e", 0.9212, 0.25, 0.6783], ["O", "4f", 0.4549, 0.5241, 0.2231]], "relaxed_in": "r²SCAN", "starting_structure": "a calculated one from the Alexandria database"}, "ground_state": {"method": "r²SCAN", "program": "our DFT code", "energy_above_hull_meV_per_atom": 50, "magnetic_order": "none"}, "notes_on_the_results": {"notes": ["There are imaginary modes at 3 of the 8 wavevectors that were calculated. The lowest calculated mode is 30i cm⁻¹ at Γ. It has 54% of its kinetic energy on O and 43% on Ca, and moves the atoms mostly along b. O moves furthest. So the crystal would distort at 0 K, unless zero-point motion prevents it. Heat can make such a structure stable, which harmonic phonons can't show.", "The sums over the modes don't count as values, since they need every mode to be real. With every imaginary mode, which is 0.2% of all, taken as a real one of the same size, the sums over the zone give a mean frequency of 379 cm⁻¹, a zero-point energy of 70.5 meV per atom, and at 298 K an entropy of 21.8 and a heat capacity of 18.5 J/(K·mol of atoms). The lowest gap in the spectrum runs from 382 to 394 cm⁻¹."]}, "run_times": {"this_property": ["Our DFT code, r²SCAN single point, 110 runs: from 10 s (14 atoms, 48 k-points) to 33 s (28 atoms, 24 k-points) on 4 vCPUs (AMD EPYC), summing to 43 min.", "Our DFT code, r²SCAN DFPT permittivity and Born charges with their ground state (14 atoms, 48 k-points, further k-points of its own for the field's response): 12 s on 16 vCPUs (AMD EPYC).", "phonopy, phonon spectrum and thermal properties from given force constants (14 atoms): 4 s on 4 vCPUs (AMD EPYC).", "phonopy, phonon density of states from given force constants (14 atoms): 2 s on 4 vCPUs (AMD EPYC).", "phonopy, phonon dispersion from given force constants (14 atoms): 1 s on 4 vCPUs (AMD EPYC).", "Together these used 2.9 vCPU-hours."]}}